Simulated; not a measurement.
{"formula": "ZrTi3Se8", "space_group": "R-3m", "property": "relaxed structure and formation energy", "method": {"name": "r²SCAN+rVV10", "program": "dft", "known_error": "On layered crystals in our tests, it missed measured formation enthalpies by 0.08 eV per atom and volumes by 1.9% on average. Its competing phases and elements may have used any of our builds. Put on one zero, their energies agreed within 0.13 meV per atom in nine of ten, but about one magnetic run in fifty ended in another state."}, "notes": ["A learned potential took the relaxation's first steps, and DFT finished it. No distortion of lower symmetry was looked for, except any that an order of spins or orbitals brings, so the crystal may be unstable against one.", "The hull is built from a list of measured and predicted phases of these elements, in the same method. Most of those were relaxed by a learned potential and then loosely by DFT, which in a few left the potential's cell as it was.", "In our tests the cohesive energies of 22 transition metals missed by 0.4 eV per atom on average, and a compound carries its elements' errors in proportion.", "A label such as Se1 counts that element's sites, in the structure's order.", "The formation energy is relative to ω-Zr (lower in r²SCAN+rVV10 than its usual form), ω-Ti (lower in r²SCAN+rVV10 than its usual form) and trigonal Se."], "caution": "Some of these results are doubtful; see the notes after them.", "values": {"formation_energy_eV_per_atom": -1.344, "energy_above_hull_meV_per_atom": 26, "cohesive_energy_eV_per_atom": 4.87, "band_gap_eV": 0.0, "states_at_fermi_level_per_eV_per_atom": 0.09, "unenhanced_sommerfeld_coefficient_mJ_per_K2_per_mol_of_atoms": 0.22, "density_g_per_cm3": 5.07, "volume_Å3_per_atom": 23.65, "magnetic_order": "none", "dimensions_of_bonding": 2, "is_polar": false, "nearest_neighbours_Å": {"Ti–Se": 2.56, "Zr–Se": 2.66}, "neighbours": {"Zr": "6 Se at 2.66 Å [ZrSe₆ octahedron]", "Ti": "6 Se (4 at 2.56 and 2 at 2.57 Å) [TiSe₆ octahedron, angles 85 to 95°]", "Se1": "3 Ti at 2.57 Å", "Se2": "2 Ti at 2.56 Å and 1 Zr at 2.66 Å"}, "shortest_distances_of_other_pairs_Å": {"Zr–Ti": 3.61, "Ti–Ti": 3.61}, "lowest_mixture_of_other_formulas": [{"formula": "TiSe2", "space_group": "P-3m1", "share_of_atoms": 0.75, "formation_energy_eV_per_atom": -1.304, "structure_is_from": "the Materials Project"}, {"formula": "ZrSe2", "space_group": "P-3m1", "share_of_atoms": 0.25, "formation_energy_eV_per_atom": -1.57, "structure_is_from": "the Materials Project"}], "energy_above_that_mixture_meV_per_atom": 26}, "structure": {"cell": {"a": 7.22, "c": 18.859}, "sites": [["Zr", "3a", 0, 0, 0], ["Ti", "9e", 0.5, 0, 0], ["Se", "6c", 0, 0, 0.2539], ["Se", "18h", 0.1605, 0.8395, 0.5848]], "relaxed_in": "r²SCAN+rVV10", "before_relaxation": {"source": "a calculated one from the Alexandria database", "space_group": "C2/m", "cell": {"a": 12.482, "b": 7.222, "c": 8.105, "beta": 121.66}, "sites": [["Zr", "2a", 0, 0, 0], ["Ti", "2b", 0, 0.5, 0], ["Ti", "4e", 0.25, 0.25, 0], ["Se", "4i", 0.2511, 0, 0.2285], ["Se", "4i", 0.2581, 0, 0.7795], ["Se", "8j", 0.0086, 0.2597, 0.7715]]}}, "notes_on_the_results": {"notes": ["The states at the Fermi level are averaged over about 0.1 eV. Its bands overlap so little that this average may be what gives it most of them, so they and the Sommerfeld coefficient are only rough.", "The crystal's relaxation began in space group C2/m with 12 atoms in the primitive cell, and ended within 0.03 Å of the higher symmetry of space group R-3m.", "Through its 6 Se, Zr shares edges with 6 Ti. Through its 6 Se, Ti shares edges with 2 Zr and 4 Ti.", "The strongest bonds, judged by their lengths, form layers, and the shortest contact between those is Se–Se at 3.78 Å.", "No other structure of this formula was found to lie lower.", "No lower state came from starting with parallel spins.", "It has no gap, as the valence and conduction bands overlap, by at least 0.08 eV.", "Its bands, in r²SCAN+rVV10, touch or overlap only slightly, and that functional can close a real gap."]}, "run_times": {"relaxation_and_ground_state": ["The learned potential PET-MAD, first guess at the structure, which DFT may not use (12 atoms): 13 s on 4 vCPUs (AMD EPYC).", "r²SCAN+rVV10 single point (12 atoms, 36 k-points, spin-polarised): 24 s on 4 vCPUs (AMD EPYC).", "r²SCAN+rVV10 single point, 3 runs (12 atoms, 5×5×5 k-mesh, light settings): from 8 s to 12 s (spin-polarised) on 16 vCPUs (AMD EPYC), summing to 28 s.", "r²SCAN+rVV10 relaxation, 2 runs (12 atoms): 14 s (5×5×5 k-mesh, 7 steps) and 20 s (336 k-points, 4 steps) on 16 vCPUs (AMD EPYC).", "r²SCAN+rVV10 single point with band energies, 3 runs (12 atoms, 180 k-points): from 10 s (bands at 11 k-points) to 20 s (bands at 239 k-points) on 16 vCPUs (AMD EPYC), summing to 42 s.", "Together these used 30 vCPU-minutes."]}}